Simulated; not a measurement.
{"formula": "LaNiZn", "space_group": "P-62m", "property": "optical response and colour of a metal", "method": {"name": "r²SCAN", "program": "dft", "known_error": "In our tests on 21 metals, its reflectance near 633 nm missed the measured one by 4 percentage points in the median, but by 19 to 28 in copper, TiN and AuAl₂, and in an earlier test by 38 in VN."}, "notes": ["The spectrum is that of independent particles, without local fields or spin–orbit coupling. The free electrons' damping isn't calculated, but taken as 0.1 eV. The transitions between bands are smeared by 0.1 eV, and their lifetimes, which would smooth peaks and dips, are left out.", "A reflectance is a flat surface's at normal incidence, and the colour is that of its mirror reflection in daylight. They and ε are means over polarisations. The film is free-standing and has that mean ε, and the sunlight is AM1.5G. The sphere is far smaller than the wavelength, and a value for a range is a mean over photon energy.", "r²SCAN misplaces the f levels of La, so the transitions from or to them are unreliable.", "The lowest plasmon is taken as the first energy at which ε₁ rises through zero with an ε₂ under 2, or under 5 if that zero is sharp. The strongest peak of energy loss can lie far higher. Over 8 eV ε₁ often grazes zero, so the plasmon can be many eV wide, and another zero could have counted. Its energy hasn't been tested against measurement."], "structure": {"cell": {"a": 7.244, "c": 3.907}, "sites": [["La", "3f", 0.4188, 0, 0], ["Ni", "1a", 0, 0, 0], ["Ni", "2d", "1/3", "2/3", 0.5], ["Zn", "3g", 0.7771, 0, 0.5]], "relaxed_in": "r²SCAN", "starting_structure": "a calculated one from the Materials Project"}, "values": {"unscreened_plasma_energy_of_free_electrons_eV": 3.6, "least_unscreened_plasma_energy_over_polarisations_eV": 3.17, "polarisation_of_plasmon_and_onset": "along c", "lowest_plasmon_eV": 12.26, "interband_onset_eV": null, "reflectance_percent": {"450 nm": 57, "550 nm": 58, "633 nm": 60, "650 nm": 59}, "permittivity_at_633_nm": {"ε1": -5.0, "ε2": 23}, "interband_ε2": {"0.5 eV": 92, "0.75 eV": 58, "1 eV": 34, "1.25 eV": 36, "1.5 eV": 23, "2 eV": 22, "3 eV": 11, "5 eV": 7.0}, "plasmonic_quality_−ε1/ε2_at_633_nm": 0.22, "colour_CIELAB": {"L*": 81, "a*": 2, "b*": 2, "C*": 3}, "sunlight_absorbed_by_an_opaque_piece_percent": 36, "daylight_through_a_10_nm_film_percent": 24, "width_of_hyperbolic_range_eV": 0.0, "absorption_of_a_small_sphere_in_water_um2_per_um3": {"400 to 700 nm": 17, "700 to 1350 nm": 5.1}, "mean_interband_ε2_from_800_to_2500_nm": 45}, "ground_state": {"method": "r²SCAN", "program": "dft", "energy_above_hull_meV_per_atom": 7, "magnetic_order": "none"}, "notes_on_the_results": {"notes": ["The free electrons' plasma energy is 3.60 eV (3.2 across c and 4.3 along c). The plasmon is given for light polarised along c, where the crystal conducts best. With the transitions between bands, the lowest plasmon lies at 12.26 eV, where that polarisation's ε₁ rises through zero and ε₂, with the free electrons' part, is 0.63.", "For light polarised along c, the ε₂ of the transitions between bands is already over 1 at 0.3 eV, the lowest energy that is looked at, so no onset is given. A clear window, in which it stays under 1 just above the plasmon, is looked for only where the plasmon lies under 5 eV.", "The absorption of a small sphere of it in water has no strong, clear peak between 0.5 and 5 eV, but rises to 77 μm² per μm³ by 5 eV. The sphere's plasmon needs ε₁ near −3.5 and a small ε₂."]}, "run_times": {"this_property": ["r²SCAN single point with independent-particle optics (9 atoms, 396 k-points, 103 empty bands): 15 min on 4 vCPUs (AMD EPYC)."]}}